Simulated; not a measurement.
{"formula": "BaLaAgTe3", "space_group": "P2_1/m", "property": "electric field gradients and quadrupole couplings", "method": {"name": "r²SCAN+rVV10", "program": "dft", "known_error": "In our tests on 74 crystals, 83 quadrupole couplings of various elements lay typically 10% from the measured ones, and within 25% four times in five, though small ones can be far off."}, "notes": ["The gradients are for atoms at rest. Vzz is the tensor's principal value of largest size. A coupling is the size of eQVzz/h, for the isotope's tabulated quadrupole moment Q (Stone, IAEA, INDC(NDS)-0833, 2021). A site's number counts its element's sites in the structure's order.", "Spin–orbit coupling is left out, which can move the gradients at and beside Te. In our tests it moved some heavy elements' by next to nothing, and Bi's in Bi₂Se₃ by over half.", "The remaining notes are on the crystal's structure and ground state.", "r²SCAN+rVV10 puts Cu's and Ag's filled d levels too high, so such a compound's gap is typically 0.6 to 1.1 eV too narrow, and can close.", "With spin–orbit coupling a gap in r²SCAN+rVV10 is usually too narrow, so it needn't be nearer the real one than the gap without."], "caution": "The crystal's structure or ground state is in some doubt; see the notes after the results.", "structure": {"cell": {"a": 9.491, "b": 4.591, "c": 10.1, "beta": 103.83}, "sites": [["Ag", "2e", 0.0801, 0.25, 0.0812], ["Ba", "2e", 0.1893, 0.25, 0.7419], ["La", "2e", 0.6763, 0.25, 0.6649], ["Te", "2e", 0.0978, 0.25, 0.3683], ["Te", "2e", 0.5616, 0.25, 0.3337], ["Te", "2e", 0.766, 0.25, 0.9876]], "relaxed_in": "r²SCAN+rVV10", "starting_structure": "a calculated one from the Open Quantum Materials Database"}, "values": {"sites": {"Ag": {"Vzz_1e21_V_per_m2": 2.01, "asymmetry": 0.0}, "Ba": {"Vzz_1e21_V_per_m2": -2.52, "asymmetry": 0.6, "isotope": "137Ba", "quadrupole_coupling_size_MHz": 14.4, "highest_NQR_line_MHz": 7.62}, "La": {"Vzz_1e21_V_per_m2": -2.07, "asymmetry": 0.59, "Vzz_axis": "along c", "isotope": "139La", "quadrupole_coupling_size_MHz": 10.3, "highest_NQR_line_MHz": 2.13}, "Te1": {"Vzz_1e21_V_per_m2": 13.5, "asymmetry": 0.02}, "Te2": {"Vzz_1e21_V_per_m2": -3.14, "asymmetry": 0.37}, "Te3": {"Vzz_1e21_V_per_m2": -19.9, "asymmetry": 0.63}}}, "ground_state": {"method": "r²SCAN+rVV10", "program": "dft", "energy_above_hull_meV_per_atom": 24, "magnetic_order": "none"}, "notes_on_the_results": {"notes": ["The remaining notes are on the crystal's structure and ground state.", "The crystal's relaxation moved far from the starting structure.", "The crystal lies 24 meV per atom above another structure of this formula, one built by analogy with a form of BaYAgTe₃, in space group Cmcm."]}, "run_times": {"this_property": ["r²SCAN+rVV10 single point with electric field gradients (12 atoms, 90 k-points): 13 s on 16 vCPUs (AMD EPYC)."]}}